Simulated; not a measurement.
{"formula": "Ba2AcNpS6", "space_group": "P2_1/c", "property": "magnetic ground state among collinear orders", "method": {"name": "r²SCAN+rVV10", "program": "dft", "known_error": "On compounds of Ce, Yb and the actinides in our tests, it told rightly whether a magnet has a net moment or is an antiferromagnet in 29 of 41, and gave moments to 30 of 43 that have no magnetic order."}, "notes": ["The moments are spins alone, and a site's is that within a sphere whose radius is about 0.4 of its atom's shortest bond.", "A label such as S1 counts that element's sites, in the structure's order.", "The values with spin–orbit coupling rest on a further run, with no atom moved and the spins started along c. All the others leave it out. A small change in an actinide's spin doesn't show that the coupling matters little.", "A partly filled 5f shell has several states in r²SCAN, and a calculation can end in one that is up to 0.1 eV per atom above the lowest, with another gap and another ranking of the magnetic orders.", "The moments on neptunium are the spins alone, without the orbital moment, which opposes the spin and is usually as large or larger. The real moments on neptunium, and their order, may be quite different, or they may vanish.", "r²SCAN puts the filled 5f levels of neptunium too high and the empty ones too low, so the real gap may be much wider than r²SCAN's."], "caution": "Some of these results are doubtful; see the notes after them.", "values": {"magnetic_order": "antiferromagnetic", "kind_of_order_is_decided_in_this_method": true, "net_moment_μB_per_formula_unit": 0.0, "site_moments_μB": {"Np": [2.33, -2.33], "S1": [0.07, -0.07], "S2": [0.07, -0.07], "S3": [0.06, -0.06]}, "with_spin_orbit": {"sizes_of_spin_moments_μB": {"Np": 2.14}}, "without_it_on_the_same_k_points": {"sizes_of_spin_moments_μB": {"Np": 2.33}}, "list_of_orders": [{"order": "the ground state's order (spins opposed in all of the Np–Np pairs at 7.32 Å and none at 7.44 Å)", "energy_meV_per_magnetic_atom": -3.1}, {"order": "spins opposed in all of the Np–Np pairs at 7.32 Å and all at 7.44 Å", "energy_meV_per_magnetic_atom": -1.5}, {"order": "spins opposed in none of the Np–Np pairs at 7.32 Å and half at 7.44 Å", "energy_meV_per_magnetic_atom": -0.5}, {"order": "parallel spins", "energy_meV_per_magnetic_atom": 0}]}, "structure": {"cell": {"a": 7.317, "b": 7.682, "c": 12.732, "beta": 124.46}, "sites": [["Ba", "4e", 0.2724, 0.0694, 0.7507], ["Ac", "2a", 0, 0, 0], ["Np", "2d", 0.5, 0, 0.5], ["S", "4e", 0.1576, 0.0359, 0.2664], ["S", "4e", 0.2637, 0.6832, 0.0528], ["S", "4e", 0.3789, 0.2142, 0.0592]], "relaxed_in": "r²SCAN+rVV10", "starting_structure": "a calculated one from the Alexandria database"}, "ground_state": {"method": "r²SCAN+rVV10", "program": "dft", "energy_above_hull_meV_per_atom": 101}, "notes_on_the_results": {"notes": ["By their coarse meshes of k-points, the list's energies can be several meV off.", "Spins are opposed in all of the Np–Np pairs at 7.32 Å and in none at 7.44 Å. The spins form alternating (100) layers, 6.0 Å apart. With its spins parallel, the net moment is 2.00 μB per formula unit, which counts the spin outside the spheres too.", "This is the lowest state found from seven collinear starts. The list's distances and energies, per Np, are from rougher runs with fewer k-points, on the structure relaxed from parallel spins. With the full k-points, and relaxed only where that promised a gain, this state lies 3.1 meV per Np below parallel spins. Relaxing this order promised next to no gain, so its structure is the one to which the parallel start relaxed. The list leaves out further states, from +0.6 up."]}}